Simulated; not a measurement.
{"formula": "SeO2", "space_group": "P4_2/mbc", "property": "vacancy", "of": {"defect": "O vacancy", "site": ["O", "8g", 0.3622, 0.8622, 0.25], "charge": 0}, "method": {"name": "r²SCAN+rVV10 supercell, relaxed in a fixed cell", "program": "dft", "known_error": "In 25 pure metals the vacancy's energy was 0.3 eV from the measured one on average and up to 1.1 eV off, and O's in twelve oxides 0.8 eV and up to 1.9; no alloy or metallic compound was checked, and of magnetic compounds only two oxides, whose O vacancies were 0.3 and 0.9 eV too high."}, "notes": ["It is in a supercell of 96 atoms that repeats every 11.7 Å.", "In the compound the chemical potential of O is at most its element's, and wherever it is lower, the vacancy costs less by as much.", "Only the neutral defect was calculated, though in a crystal with a gap a charged one may cost less.", "An element's sites are numbered in the order in which the structure lists them.", "The remaining notes are on the crystal's structure and ground state.", "The gap in r²SCAN+rVV10 is typically 20 to 30% too narrow, by our tests."], "values": {"formation_energy_with_its_atom_put_in_its_element_eV": 2.01, "the_same_with_no_atom_moved_eV": 2.38, "element_as": "O₂ molecules", "change_of_net_moment_muB": 0.0}, "structure": {"cell": {"a": 8.283, "c": 5.065}, "sites": [["Se", "8h", 0.1352, 0.207, 0], ["O", "8g", 0.3622, 0.8622, 0.25], ["O", "8h", 0.0586, 0.8278, 0]], "relaxed_in": "r²SCAN+rVV10", "starting_structure": "a measured one from the Crystallography Open Database"}, "ground_state": {"method": "r²SCAN+rVV10", "program": "dft", "energy_above_hull_meV_per_atom": 0, "magnetic_order": "none"}, "notes_on_the_results": {"notes": ["Of the sites that DFT relaxed, the cheapest is O1.", "Relaxing moves the nearest atoms: 2 Se by 0.14 Å inwards on average. The only distance that shortens by 0.4 Å or more, to under 3.6 Å, is Se–Se, from 3.14 to 2.73 Å.", "The crystal's gap in r²SCAN+rVV10 is 4.03 eV, and the vacancy leaves 2.0 electrons in it, about 0.8 eV above the valence band, and 2.0 empty states in it, about 3.2 eV above the valence band.", "A learned potential (PET-OMat) gave DFT its first guesses, and found no other low minimum by pushing the atoms around this vacancy. From the undistorted crystal, DFT reached the same energy. Also relaxed: O2, 0.17 eV higher (its largest move is Se's 0.22 Å and its highest filled level lies about 1.2 eV above the valence band)."]}, "run_times": {"this_property": ["The learned potential PET-OMat, relaxations of a supercell with a vacancy (95 atoms, 2 defect positions): 3.8 min on 16 vCPUs (AMD EPYC).", "r²SCAN+rVV10 relaxation in a fixed cell, 4 runs (9 k-points): from 68 s (96 atoms, 6 steps) to 2.0 min (95 atoms, 7 steps) on 16 vCPUs (AMD EPYC), summing to 6.0 min.", "r²SCAN+rVV10 single point, 9 runs (95 atoms): from 36 s (9 k-points) to 2.0 min (9 k-points, spin-polarised) on 16 vCPUs (AMD EPYC), summing to 9.9 min.", "r²SCAN+rVV10 single point, 2 runs (24 atoms): 15 s (36 k-points) and 21 s (64 k-points) on 4 vCPUs (AMD EPYC).", "Together these used 5.3 vCPU-hours.", "Its runs, timed or not, include those on the perfect crystal, but not any shared ones behind its element's energy."]}}